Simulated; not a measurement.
{"formula": "Rb2GeS3", "space_group": "C2/m", "property": "point defect", "of": {"defect": "S on Ge's site"}, "method": {"name": "HSE06 supercell at one k-point, with the atoms held where r²SCAN+rVV10 left them after a search in PBEsol, and corrected for its size", "program": "VASP 6.6.1, with our DFT code for the band gap and the permittivities, and pydefect 0.10.1 for the correction"}, "notes": ["Charges from +2 to −2 were calculated, in a supercell of 48 atoms whose images lie 11.8 Å apart. There, at one mean-value k-point, away from Γ, VASP relaxed 19 defect structures with PBEsol, and then, with r²SCAN+rVV10, the best at each charge that the defect held. A relaxation stops, often at its first step in the second functional, once it is predicted to gain under 4 meV more in the first or 8 meV in the second, and that gain is counted. One that runs out of steps may have up to 50 meV left. The size correction (after Kumagai and Oba) uses a static permittivity of 6.2 to 7.6 by axis.", "Only the nearest neighbours are listed, so longer bonds may be left out.", "The remaining notes are on the crystal's structure and ground state.", "The gap in r²SCAN+rVV10 is typically 20 to 30% too narrow, by our tests."], "caution": "The crystal's structure or ground state is in some doubt; see the notes after the results.", "structure": {"cell": {"a": 13.328, "b": 6.864, "c": 9.581, "beta": 124.89}, "sites": [["Rb", "4i", 0.082, 0, 0.3626], ["Rb", "4i", 0.3059, 0, 0.1844], ["Ge", "4i", 0.3804, 0, 0.8144], ["S", "4g", 0, 0.2552, 0], ["S", "4i", 0.2035, 0, 0.7739], ["S", "4i", 0.3873, 0, 0.5949]], "relaxed_in": "r²SCAN+rVV10", "starting_structure": "a measured one from the Crystallography Open Database"}, "values": {"host_band_gap_eV": 3.39, "stable_charges": [2, 1, 0, -1, -2], "transition_levels": [{"charges": "+2/+1", "above_valence_band_eV": 0.31, "below_conduction_band_eV": 3.08}, {"charges": "+1/0", "above_valence_band_eV": 0.48, "below_conduction_band_eV": 2.91}, {"charges": "0/-1", "above_valence_band_eV": 2.43, "below_conduction_band_eV": 0.96}, {"charges": "-1/-2", "above_valence_band_eV": 2.55, "below_conduction_band_eV": 0.84}]}, "ground_state": {"method": "r²SCAN+rVV10", "program": "our DFT code", "energy_above_hull_meV_per_atom": 0, "magnetic_order": "none"}, "notes_on_the_results": {"notes": ["VASP then ran HSE06 on five of the defect's structures and on the perfect cell, with the atoms held. Those are the states that were stable in r²SCAN or might become so, and the hybrid hasn't tested any other charge. The valence-band top is the perfect cell's highest level, moved by r²SCAN's step from its k-point to the true top, and the gap of 3.4 eV is HSE06's by our DFT code.", "As the Fermi level rises through the gap, the defect's charge goes from +2 to +1, then 0, then −1, then −2. (+2/+1) lies 0.31 eV above the valence-band top and 3.08 eV below the conduction-band bottom. (+1/0) lies 0.48 eV above the valence-band top and 2.91 eV below the conduction-band bottom. (0/−1) lies 2.43 eV above the valence-band top and 0.96 eV below the conduction-band bottom. (−1/−2) lies 2.55 eV above the valence-band top and 0.84 eV below the conduction-band bottom.", "Counting from the valence-band top, the study from r²SCAN+rVV10's energies, in the same gap, has (+2/+1) at 0.07 eV; (+1/0) at 0.50 eV; (0/−1) at 2.15 eV; (−1/−2) at 2.62 eV.", "At a charge of +2, it has 4 S at 1.95 to 2.07 Å, where Ge had 4 S at 2.16 to 2.30 Å. At a charge of +1, with one unpaired electron and 69% of the atoms' spin on two S, it has 3 S at 1.98 to 2.07 Å, where Ge had 4 S at 2.16 to 2.30 Å (of which 1 S is now 2.71 Å away). At a charge of 0, it has 3 S at 2.03 to 2.11 Å, where Ge had 4 S at 2.16 to 2.30 Å (of which 1 S is now 3.11 Å away), and lies 0.3 Å off the site, and one S atom has moved 0.7 Å away from the defect's site. At a charge of −1, with one unpaired electron and 63% of the atoms' spin on two S, it has 2 S at 2.03 Å, where Ge had 4 S at 2.16 to 2.30 Å (of which 2 S are now 3.01 to 3.07 Å away), and lies 0.6 Å off the site. At a charge of −2, it has 2 S at 2.09 Å, where Ge had 4 S at 2.16 to 2.30 Å (of which 2 S are now 3.10 to 3.55 Å away), and lies 0.9 Å off the site.", "The charges +1 and −1 are stable by 0.08 eV at most, which is within this method's error, so they may not all be stable. In the study in r²SCAN, the last hole at a charge of +2 is bound hardly more deeply, if at all, than one that traps itself in the perfect crystal, which gains 0.33 eV with its self-interaction avoided. So it may belong or pass to the host, and that charge may not be stable. HSE06 often makes so wide a gap too narrow, by a few tenths of an eV or, in the widest, by over 2 eV, so levels may lie further from one edge or both than is given, and one just inside the true gap may be missed.", "The remaining notes are on the crystal's structure and ground state.", "Learned potentials relaxed some other structures of this formula and put them higher, and DFT didn't calculate them, so one may still be lower."], "on_the_method": {"known_error": "This sort of defect wasn't checked systematically, but donors' levels deeper than 0.1 eV were 0.3 eV from measured ones on average, and anion vacancies' 0.5 eV."}}, "run_times": {"this_property": ["Our DFT code, r²SCAN single point, 2 runs (12 atoms): 7 s (30 k-points) and 13 s (108 k-points) on 4 vCPUs (AMD EPYC).", "Our DFT code, r²SCAN single point with band energies (12 atoms, 30 k-points, bands at 69 k-points): 7 s on 16 vCPUs (AMD EPYC).", "Our DFT code, r²SCAN single point with band energies (12 atoms, 30 k-points, bands at 11 k-points): 9 s on 4 vCPUs (AMD EPYC).", "Our DFT code, HSE06 single point with band energies (12 atoms, 30 k-points, bands at 2 k-points): 1.7 min on 16 vCPUs (Intel Xeon).", "Our DFT code, r²SCAN single point with band energies (12 atoms, 60 k-points, bands at 4 k-points): 12 s on 4 vCPUs (Intel Xeon).", "Our DFT code, r²SCAN DFPT Γ-point phonons, permittivity and Born charges with their ground state (12 atoms, 45 k-points, further k-points of its own for the field's response): 37 s on 16 vCPUs (Intel Xeon).", "pydefect, finite-size charge corrections, 22 runs: 2 to 3 s each on 4 vCPUs, summing to 48 s.", "Its runs, timed or not, include those on the perfect crystal, and the semilocal search for the defect's structures."]}}